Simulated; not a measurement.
{"formula": "SrSn3Cl8", "space_group": "Pm-3m", "property": "Mössbauer parameters", "of": {"nucleus": "119Sn"}, "method": {"name": "r²SCAN+rVV10", "program": "dft", "known_error": "In our tests its isomer shifts missed 27 measured ones by 0.12 mm/s on average, and its splittings were typically a quarter off, and too large for tin(II)."}, "notes": ["The parameters are for atoms at rest. Velocities are for the γ ray of 23.87 keV. The splitting has the sign of eQVzz, for the excited level's tabulated quadrupole moment Q of −132 mb (Stone, IAEA, INDC(NDS)-0833, 2021).", "The isomer shift is against CaSnO₃ or SnO₂, from the density at the nucleus by a straight line that is fitted to the measured shifts of 27 sites. How well it ranks similar crystals hasn't been tested.", "Spin–orbit coupling is left out, which can move the gradients at and beside Sn. In our tests it moved some heavy elements' by next to nothing, and Bi's in Bi₂Se₃ by over half.", "The remaining notes are on the crystal's structure and ground state.", "The gap of a halide in r²SCAN+rVV10 is typically 25 to 35% too narrow, by our tests."], "caution": "The crystal's structure or ground state is in some doubt; see the notes after the results.", "values": {"sites": {"Sn": {"isomer_shift_mm_per_s": 4.42, "quadrupole_splitting_mm_per_s": 0.01, "Vzz_1e21_V_per_m2": -0.173, "asymmetry": 0, "Vzz_axis": "along ⟨100⟩"}}}, "structure": {"cell": {"a": 6.886}, "sites": [["Sr", "1a", 0, 0, 0], ["Sn", "3c", 0, 0.5, 0.5], ["Cl", "8g", 0.251, 0.251, 0.251]], "relaxed_in": "r²SCAN+rVV10", "starting_structure": "a calculated one from the Alexandria database"}, "ground_state": {"method": "r²SCAN+rVV10", "program": "dft", "energy_above_hull_meV_per_atom": 59, "magnetic_order": "none"}, "notes_on_the_results": {"notes": ["By Löwdin's projections, Sn's valence shell holds 1.97 s and 1.23 p electrons, of which the p orbital along the axis of Vzz holds 0.42 electrons, and the two across it 0.41 each on average. These counts move charge from anions to cations, so they compare only between sites with like neighbours, and to about 0.03 electron. In our tests an imbalance of under 0.2 electron followed the gradient poorly. In a few test crystals an s electron was worth about +3.6 mm/s of shift, and a p electron −0.4.", "The remaining notes are on the crystal's structure and ground state.", "The crystal's relaxation began in space group R-3m with 12 atoms in the primitive cell, and ended within 0.03 Å of the higher symmetry of space group Pm-3m.", "The crystal's strongest bonds, judged by their lengths, formed layers before its relaxation, and now form a three-dimensional network."]}, "run_times": {"this_property": ["r²SCAN+rVV10 single point with electric field gradients (12 atoms, 128 k-points): 11 s on 4 vCPUs (Intel Xeon).", "r²SCAN+rVV10 single point (12 atoms, 128 k-points): 20 s on 4 vCPUs (Intel Xeon).", "Together these used 2.1 vCPU-minutes."]}}